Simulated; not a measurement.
{"formula": "La2SiO5", "space_group": "C2/c", "property": "core-level binding energy in X-ray photoemission", "of": {"line": "Si 2p3/2"}, "method": {"name": "HSE06 without the valence electrons' spin–orbit coupling, with a core electron taken out of one atom in a supercell of 96 atoms, and the valence electrons relaxed (ΔSCF)", "program": "dft", "known_error": "In our tests without moments, this calculation in HSE06 missed 25 measured lines of B to Ti by 0.45 eV on average, mostly on the low side."}, "notes": ["The hole leaves the supercell charged. The DFT code adds 0.52 eV for its periodic images, with the electrons' permittivity of 3.4 to 3.6 that it gives in r²SCAN.", "Counted from the valence band's top, an energy tells as much of that top as of the atom's charge, and a spectrum that is counted from the Fermi level would lie higher.", "The energies are the calculation's own, with no measured line to set their scale. In the supercell, the DFT code's search for a lower state of the electrons was off. Satellites, vibrations and surfaces are left out.", "The remaining notes are on the crystal's structure and ground state.", "The gap in r²SCAN is typically 20 to 30% too narrow, by our tests."], "caution": "The crystal's structure or ground state is in some doubt; see the notes after the results.", "structure": {"cell": {"a": 14.846, "b": 7.052, "c": 11.072, "beta": 121.6}, "sites": [["La", "8f", 0.0369, 0.2495, 0.4628], ["La", "8f", 0.1461, 0.1235, 0.8313], ["Si", "8f", 0.1787, 0.4153, 0.3126], ["O", "8f", 0.0167, 0.0891, 0.8947], ["O", "8f", 0.0964, 0.5143, 0.1589], ["O", "8f", 0.118, 0.2203, 0.3124], ["O", "8f", 0.1913, 0.4448, 0.9386], ["O", "8f", 0.2067, 0.13, 0.6649]], "relaxed_in": "r²SCAN", "starting_structure": "a calculated one from the Alexandria database"}, "values": {"binding_energy_from_the_valence_band_top_eV": 97.97, "counted_from": "the valence band's top"}, "ground_state": {"method": "r²SCAN", "program": "dft", "energy_above_hull_meV_per_atom": 23, "magnetic_order": "none"}, "notes_on_the_results": {"notes": ["The same calculation in plain r²SCAN gives 100.44 eV. Part of that difference is the core's own, and alike in all of the element's crystals.", "The remaining notes are on the crystal's structure and ground state.", "The crystal lies 23 meV per atom above another structure of this formula, one from the Materials Project in space group P2_1/c."]}, "run_times": {"this_property": ["HSE06 single point (32 atoms, 12 k-points): 27 s on 16 vCPUs (AMD EPYC).", "r²SCAN DFPT permittivity and Born charges with their ground state (32 atoms, 24 k-points, further k-points of its own for the field's response): 25 s on 16 vCPUs (AMD EPYC).", "pydefect, image-charge correction: 2 s on 4 vCPUs (Intel Xeon).", "HSE06 ΔSCF core-level binding energy from a ground state and a spin-polarised core-hole run (96 atoms, 4 k-points): 58 min on 32 vCPUs (Intel Xeon).", "r²SCAN single point (32 atoms, 12 k-points): 18 s on 4 vCPUs (AMD EPYC).", "r²SCAN ΔSCF core-level binding energy from a ground state and a spin-polarised core-hole run (96 atoms, 4 k-points): 2.5 min on 16 vCPUs (AMD EPYC).", "Together these used 32 vCPU-hours."]}}